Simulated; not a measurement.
{"formula": "FeTe", "space_group": "Cmme", "property": "band gap", "method": {"name": "HSE06, without phonons or spin–orbit coupling, but for the values that name the coupling", "program": "dft", "known_error": "In our tests on 44 magnetic insulators of 3d metals, HSE06 missed the measured gap, mostly an edge of absorption, by 0.7 eV on average, and was usually too wide."}, "notes": ["Whether the gap is direct is judged in the zone of the magnetic cell, which is twice as large as the crystal's primitive cell and folds its bands.", "HSE06 can open a false gap in a magnetic chalcogenide, pnictide or intermetallic compound of V, Cr, Fe, Co or Ni that is really a metal, or make a real gap far too wide: in one of our tests three times the measured one.", "That is with the moments along c, and is only an estimate, since a magnet's band edges may be other states in the two methods.", "The remaining notes are on the crystal's structure and ground state.", "In square sheets of Fe in tetrahedra, r²SCAN gives moments that are too large, and often a gap. Real crystals with such sheets are mostly metals, with smaller moments or, as in FeSe and LiFeAs, no magnetic order.", "r²SCAN+rVV10 can choose the wrong magnetic order, or give one to a crystal that really has none."], "caution": "The crystal's structure or ground state is in some doubt; see the notes after the results.", "values": {"band_gap_eV": 1.11, "gap_type": "indirect, but nearly direct", "least_direct_gap_eV": 1.12, "band_gap_with_spin_orbit_eV": 1.11}, "structure": {"cell": {"a": 5.499, "b": 5.883, "c": 6.217}, "sites": [["Fe", "4a", 0.25, 0, 0], ["Te", "4g", 0, 0.25, 0.2675]], "relaxed_in": "r²SCAN+rVV10", "starting_structure": "a calculated one from the Materials Project"}, "ground_state": {"method": "r²SCAN+rVV10", "program": "dft", "energy_above_hull_meV_per_atom": 0, "band_gap_eV": 0.46, "band_gap_with_spin_orbit_eV": 0.47, "magnetic_order": "antiferromagnetic"}, "notes_on_the_results": {"notes": ["Spin–orbit coupling doesn't change the gap in r²SCAN+rVV10 on this structure, and so is taken not to change HSE06's.", "The remaining notes are on the crystal's structure and ground state.", "The crystal's relaxation began in space group P4/nmm with 4 atoms in the primitive cell, and didn't keep that symmetry.", "Only estimates put some other structures of this formula higher, so one may still be lower. They rest partly on a stored DFT result in the DFT code's r²SCAN, shifted by a fit to the scale of the DFT code's r²SCAN+rVV10, and partly on a structure that a learned potential relaxed, and DFT didn't."]}, "run_times": {"this_property": ["HSE06 single point with band energies (8 atoms, 32 k-points, bands at 3 k-points, spin-polarised): 86 s on 16 vCPUs (AMD EPYC)."]}}